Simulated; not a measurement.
{"formula": "TeO3", "space_group": "C2/m", "property": "relaxed structure and formation energy", "method": {"name": "r²SCAN+rVV10", "program": "our DFT code", "known_error": "On layered crystals in our tests, it missed measured formation enthalpies by 0.08 eV per atom and volumes by 1.9% on average. Its competing phases and elements may have used any of our builds. Put on one zero, their energies agreed within 0.13 meV per atom in nine of ten, but about one magnetic run in fifty ended in another state."}, "notes": ["A learned potential took the relaxation's first steps, and DFT finished it. No distortion of lower symmetry was looked for, except any that an order of spins or orbitals brings, so the crystal may be unstable against one.", "The values with spin–orbit coupling rest on a further run, with no atom moved. All the others leave it out. In our tests on six compounds, our DFT code and VASP differed by 0.01 eV per atom on average in the coupling's effect on the formation energy.", "The hull is built from a list of measured and predicted phases of these elements, in the same method. Most of those were relaxed by a learned potential and then loosely by DFT, which in a few left the potential's cell as it was.", "A label such as O1 counts that element's sites, in the structure's order.", "The formation energy is relative to trigonal Te and O₂ molecules.", "The relaxed crystal is itself among the listed phases, one from the Materials Project.", "The gap in r²SCAN+rVV10 is typically 20 to 30% too narrow, by our tests."], "values": {"formation_energy_eV_per_atom": -0.943, "energy_above_hull_meV_per_atom": 72, "cohesive_energy_eV_per_atom": 3.71, "band_gap_eV": 2.83, "gap_is_direct": false, "least_direct_gap_eV": 3.04, "density_g_per_cm3": 5.39, "volume_Å3_per_atom": 13.52, "magnetic_order": "none", "formation_energy_with_spin_orbit_eV_per_atom": -0.926, "band_gap_with_spin_orbit_eV": 2.83, "least_direct_gap_with_spin_orbit_eV": 3.05, "dimensions_of_bonding": 2, "is_polar": false, "nearest_neighbours_Å": {"Te–O": 1.94}, "neighbours": {"Te": "6 O (2 at 1.94 and 4 at 1.95 Å) [TeO₆ octahedron, angles 80 to 97°]", "O1": "2 Te at 1.94 Å (100° apart)", "O2": "2 Te at 1.95 Å (100° apart)"}, "lowest_mixture_of_other_formulas": [{"formula": "Te2O5", "space_group": "P2_1", "share_of_atoms": 0.875, "formation_energy_eV_per_atom": -1.065, "structure_is_from": "the Materials Project"}, {"formula": "O2", "space_group": "C2/m", "share_of_atoms": 0.125, "formation_energy_eV_per_atom": -0.068, "structure_is_from": "the Materials Project"}], "energy_above_that_mixture_meV_per_atom": -2}, "measured": ["Measured on TeO3 (VF3-type rhombohedral (phase I, beta-TeO3), R-3c): band gap 3.25 eV (powder).", "Measured on TeO3 (R-3c): density 5.07 g/cm³.", "Measured on TeO3 (R-3c): density 5.08 g/cm³ (288 to 298 K).", "Measured on TeO3 (R-3c): density 5.1 g/cm³.", "Measured on TeO3 (R-3c): formation enthalpy -352 kJ/mol.", "Measured on TeO3 (R-3c): formation enthalpy -348 kJ/mol (298 K).", "Measured on TeO3 (R-3c): formation enthalpy -0.902 eV/atom (298 K).", "Measured on TeO3 (R-3c): volume 11.27 Å³/atom (diffraction).", "Measured on TeO3 (R-3c): volume 11.35 Å³/atom (diffraction)."], "structure": {"cell": {"a": 5.166, "b": 8.939, "c": 4.975, "beta": 109.62}, "sites": [["Te", "4g", 0, 0.1664, 0], ["O", "4i", 0.1961, 0, 0.2314], ["O", "8j", 0.2375, 0.1885, 0.7707]], "relaxed_in": "r²SCAN+rVV10", "before_relaxation": {"source": "a calculated one from the Alexandria database", "space_group": "C2/m", "cell": {"a": 5.243, "b": 9.085, "c": 5.538, "beta": 107.26}, "sites": [["Te", "4g", 0, 0.1665, 0], ["O", "4i", 0.1847, 0, 0.2092], ["O", "8j", 0.2443, 0.1904, 0.7911]]}}, "notes_on_the_results": {"notes": ["Through its 6 O, Te shares edges with 3 Te.", "The strongest bonds, judged by their lengths, form layers, and the shortest contact between those is O–O at 2.95 Å.", "The crystal lies 72 meV per atom above another structure of this formula, a measured one (COD 7035629) in space group R-3c, whose strongest bonds, judged by their lengths, form a three-dimensional network. That structure has a formation energy of −1.014 eV per atom and 11.3 Å³ per atom, and is listed with 8 atoms in its primitive cell. On its own mesh of k-points, that structure's gap is 2.0 eV in r²SCAN+rVV10.", "No moments survive from a start with parallel spins.", "The band gap is indirect, from a point near k = (0.31, 1, −0.34) to Γ. The least direct gap lies at Γ. Here k is in the reciprocal axes of the conventional cell."]}, "run_times": {"relaxation_and_ground_state": ["The learned potential PET-MAD, first guess at the structure, which DFT may not use (8 atoms): 12 s on 4 vCPUs (Intel Xeon).", "Our DFT code, r²SCAN+rVV10 single point, 2 runs (8 atoms): 4 s (4×4×4 k-mesh) and 8 s (84 k-points, spin-polarised) on 4 vCPUs (AMD EPYC).", "Our DFT code, r²SCAN+rVV10 relaxation, 2 runs (8 atoms): 4 s (100 k-points, 2 steps) and 12 s (84 k-points, 8 steps) on 4 vCPUs (AMD EPYC).", "Our DFT code, r²SCAN+rVV10 relaxation (8 atoms, 392 k-points, 2 steps): 7 s on 16 vCPUs (AMD EPYC).", "Our DFT code, r²SCAN+rVV10 single point with band energies (8 atoms, 100 k-points, bands at 187 k-points): 5 s on 16 vCPUs (Intel Xeon).", "Our DFT code, r²SCAN+rVV10 single point with band energies, 2 runs (8 atoms, 100 k-points): 6 s (bands at 15 k-points) and 7 s (bands at 17 k-points) on 4 vCPUs (AMD EPYC).", "Our DFT code, r²SCAN+rVV10+SOC single point with band energies (8 atoms, 4×4×4 k-mesh, bands at 13 k-points): 4 s on 16 vCPUs (AMD EPYC).", "Together these used 7.8 vCPU-minutes."]}}